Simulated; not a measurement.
{"formula": "La3Ru2Sn3", "space_group": "C2/m", "property": "Mössbauer parameters", "of": {"nucleus": "119Sn"}, "method": {"name": "r²SCAN", "program": "dft", "known_error": "In our tests its isomer shifts missed 27 measured ones by 0.12 mm/s on average, and its splittings were typically a quarter off, and too large for tin(II)."}, "notes": ["The parameters are for atoms at rest. Velocities are for the γ ray of 23.87 keV. The splitting has the sign of eQVzz, for the excited level's tabulated quadrupole moment Q of −132 mb (Stone, IAEA, INDC(NDS)-0833, 2021). A site's number counts its element's sites in the structure's order.", "The isomer shift is against CaSnO₃ or SnO₂, from the density at the nucleus by a straight line that is fitted to the measured shifts of 27 sites. How well it ranks similar crystals hasn't been tested.", "Spin–orbit coupling is left out, which can move the gradients at and beside Sn. In our tests it moved some heavy elements' by next to nothing, and Bi's in Bi₂Se₃ by over half.", "Where the asymmetry is near 1, the signs and Vzz's axis say little."], "values": {"sites": {"Sn1": {"isomer_shift_mm_per_s": 2.14, "quadrupole_splitting_mm_per_s": 1.92, "Vzz_1e21_V_per_m2": -23.0, "asymmetry": 0.21, "Vzz_axis": "along b"}, "Sn2": {"isomer_shift_mm_per_s": 1.85, "quadrupole_splitting_mm_per_s": 1.97, "Vzz_1e21_V_per_m2": -20.8, "asymmetry": 0.95, "Vzz_axis": "along b"}}, "mean_isomer_shift_mm_per_s": 1.95}, "structure": {"cell": {"a": 16.809, "b": 4.826, "c": 5.199, "beta": 98.56}, "sites": [["La", "2a", 0, 0, 0], ["La", "4i", 0.1684, 0, 0.5737], ["Ru", "4i", 0.2074, 0, 0.0963], ["Sn", "2d", 0, 0.5, 0.5], ["Sn", "4i", 0.3598, 0, 0.9477]], "relaxed_in": "r²SCAN", "starting_structure": "a calculated one from the Alexandria database"}, "ground_state": {"method": "r²SCAN", "program": "dft", "energy_above_hull_meV_per_atom": 21, "magnetic_order": "none"}, "notes_on_the_results": {"notes": ["By Löwdin's projections, Sn1's valence shell holds 1.51 s and 2.86 p electrons, of which the p orbital along the axis of Vzz holds 1.16 electrons, and the two across it 0.85 each on average; Sn2's valence shell holds 1.36 s and 2.77 p electrons, of which the p orbital along the axis of Vzz holds 1.02 electrons, and the two across it 0.88 each on average. These counts move charge from anions to cations, so they compare only between sites with like neighbours, and to about 0.03 electron. In our tests such counts followed large changes of a gradient, but not always those of about 10%. In a few test crystals an s electron was worth about +3.6 mm/s of shift, and a p electron −0.4."]}, "run_times": {"this_property": ["r²SCAN single point with electric field gradients, 2 runs (8 atoms): 18 s (972 k-points) and 33 s (2,000 k-points) on 16 vCPUs (AMD EPYC).", "r²SCAN single point (8 atoms, 420 k-points): 16 s on 16 vCPUs (AMD EPYC).", "Together these used 18 vCPU-minutes."]}}